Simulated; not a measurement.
{"formula": "C13H10FNO4S", "space_group": "Pc", "property": "band gap", "method": {"name": "HSE06, without phonons or spin–orbit coupling, but for the values that name the coupling", "program": "dft", "known_error": ""}, "notes": ["Whether the gap is direct is left open, since the calculated cell is nearly 2 copies of a smaller one, whose bands it folds together."], "structure": {"cell": {"a": 12.962, "b": 5.214, "c": 8.741, "beta": 91.33}, "sites": [["C", "2a", 0, 0.0104, 0], ["C", "2a", 0.0029, 0.3703, 0.6614], ["C", "2a", 0.0992, 0.0447, 0.4542], ["C", "2a", 0.1024, 0.422, 0.6154], ["C", "2a", 0.1515, 0.2585, 0.5131], ["C", "2a", 0.2614, 0.3033, 0.4745], ["C", "2a", 0.4679, 0.2068, 0.558], ["C", "2a", 0.5124, 0.0414, 0.453], ["C", "2a", 0.5208, 0.4188, 0.6173], ["C", "2a", 0.6121, 0.0877, 0.406], ["C", "2a", 0.6209, 0.4651, 0.5717], ["C", "2a", 0.6637, 0.2986, 0.4669], ["C", "2a", 0.9543, 0.1512, 0.6049], ["H", "2a", 0.1378, 0.0811, 0.8748], ["H", "2a", 0.1433, 0.4111, 0.159], ["H", "2a", 0.2835, 0.5048, 0.4803], ["H", "2a", 0.2822, 0.2224, 0.3642], ["H", "2a", 0.4693, 0.1229, 0.9107], ["H", "2a", 0.4839, 0.4553, 0.1982], ["H", "2a", 0.6511, 0.0376, 0.8271], ["H", "2a", 0.6661, 0.3753, 0.1156], ["H", "2a", 0.9579, 0.1764, 0.9585], ["H", "2a", 0.9631, 0.4942, 0.7401], ["O", "2a", 0.3224, 0.1283, 0.1092], ["O", "2a", 0.3257, 0.2725, 0.7614], ["O", "2a", 0.8126, 0.2272, 0.7528], ["O", "2a", 0.8128, 0.1162, 0.1132], ["N", "2a", 0.8525, 0.0829, 0.6605], ["S", "2a", 0.3414, 0.1455, 0.6166], ["F", "2a", 0.7607, 0.3422, 0.4237]], "relaxed_in": "r²SCAN+rVV10", "starting_structure": "a measured one from the Crystallography Open Database"}, "values": {"band_gap_eV": 3.72, "gap_type": null, "least_direct_gap_eV": null, "band_gap_with_spin_orbit_eV": 3.72}, "ground_state": {"method": "r²SCAN+rVV10", "program": "dft", "energy_above_hull_meV_per_atom": 367, "band_gap_eV": 2.89, "magnetic_order": "none"}, "notes_on_the_results": {"notes": ["Spin–orbit coupling doesn't change the gap in r²SCAN on this structure, and so is taken not to change HSE06's."]}, "run_times": {"this_property": ["HSE06 single point with band energies (60 atoms, 18 k-points, bands at 8 k-points): 68 s on 32 vCPUs (Intel Xeon).", "r²SCAN single point, 2 runs (60 atoms): 12 s (18 k-points) and 32 s (60 k-points) on 16 vCPUs (Intel Xeon).", "r²SCAN single point with band energies, 2 runs (60 atoms, 18 k-points): 36 s (bands at 57 k-points) and 45 s (bands at 35 k-points) on 16 vCPUs (Intel Xeon).", "r²SCAN+SOC single point with band energies (60 atoms, 18 k-points, with a search for the band edges over many further k-points): 3.1 min on 16 vCPUs (Intel Xeon).", "Together these used 2.0 vCPU-hours.", "Of these, the runs added for a study of the band edges with spin–orbit coupling (methods run: r²SCAN, r²SCAN+SOC) used 84 vCPU-minutes.", "A calculation may also rest on runs that weren't added for it."]}}